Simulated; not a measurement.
{"material": "amorphous Al₀.₉P₀.₁O₁.₆ on 4H-SiC", "family": "amorphous insulators on GaN and silicon carbide", "design": {"channel": "4H-SiC", "host": "Al", "guest": "P", "share": 0.1, "nitrogen": 0}, "what": "band alignment of amorphous Al₀.₉P₀.₁O₁.₆ on 4H-SiC(0001)", "method": "The line-up is the mean of 10 stacks in r²SCAN, and the insulator's edges are the median of 6 vibrating cells in dielectric-dependent PBE0. All were quenched with the learned potential PET-MAD. The channel's edges are HSE06's, with spin–orbit coupling. The code is our DFT code, but for the channel's lattice and spin–orbit shift and the permittivity, which are VASP's. The interfaces are abrupt, with no interlayer. A stack has a gap if r²SCAN gives it over 0.3 eV at its one k-point. The others are averaged in, and the barriers are unsound if they are the majority. VASP is version 6.6.1, in our patched build r9 for the channel, and our patched build r10 for the permittivity. Stacks and cells of the glass are tested by their structures, with limits of our own, and those that fail are left out of the means. A stack fails if no chain of bonds leads through its insulator, if it holds a molecule of N₂, or if it partly crystallised. A cell of the glass fails for either of the last two reasons, and also counts as partly crystallised if neighbouring cations' bond-order vectors q₆ overlap by over 0.5 on average. One with a bond between two anions is also run in r²SCAN on 2×2×2 k-points, and fails unless it has a gap of at least 0.5 eV there. Any that fail several tests are counted under only one. The method's own check against measurements was made without these tests. PET-MAD gives forces in two ways, as the gradient of its energy and by a quicker direct prediction, which needn't agree with it. The glass alone was quenched with the gradient. The stacks, and the glasses in the method's own check against measurements, were quenched with the direct forces. On average, the middles of the stacks' films are 98% as dense as the glass. The optical permittivity is from r²SCAN in VASP.", "check_against_measurements": {"summary": "Barriers for holes were compared with 18 photoemission values from three groups, mostly of simple oxides on GaN. A change of insulator within one group's values was 0.63 eV off, against 1.03 eV for predicting no change, but among the metal oxides alone it was hardly better than predicting no change. Barriers for electrons failed the same check (1.6 eV off, no better than no change), and oxynitrides, the interface's own dipole and the other properties are unchecked.", "properties": {"barrier for holes": {"bar": "missed, with an error in a change of 0.63 eV, where 0.5 was allowed and predicting no change gives 1.03", "least_change_taken_as_resolved": "0.65 eV"}}, "failed": {"barrier for electrons": "an error in a change of 1.63 eV, against a bar of 0.50 and 1.60 for predicting no change"}}, "known_limit": "Against 12 measured cases on GaN and SiC, ten of this method's conduction edges were within about 0.8 eV, as often high as low. MgO's was about 3 eV too low, and that of an oxide of Al and Ti 1.5 eV too high. So a change in the barrier for electrons between insulators was no better than predicting none.", "caveats": ["By our own rule, a cell is partly crystallised if its cations' strongest Bragg peak is over half a perfect crystal's. Glassy ones have 0.15 to 0.4 of it, and some lie between.", "The hybrid's gaps of these glasses can miss those of real films by about 2 eV either way. Silica's is 9.9 eV against a measured 8.9 (Afanas'ev and Stesmans, 2000), and MgO's barriers on GaN are 2.3 eV for holes and 0.1 for electrons, against a measured 1.2 and 2.8 (Supardan and colleagues, 2019)."], "against_photoemission": "This very pair wasn't compared. In the check's Al₂O₃ on 4H-SiC, the insulator's conduction edge over the channel's valence edge is 0.82 eV below one group's measured value, and the barrier for holes is 0.71 eV above one group's measured value. This design may miss by another amount.", "percent_of_stacks_with_a_gap": 100.0, "channel_gap_ev": 3.137, "values": {"electron_barrier_ev": 1.359, "hole_barrier_ev": 3.112, "insulator_gap_ev": 7.608, "density_g_cm3": 2.654, "optical_permittivity": 2.449}, "standard_errors_of_sampling": {"electron_barrier_ev": 0.107, "hole_barrier_ev": 0.124, "insulator_gap_ev": 0.077, "density_g_cm3": 0.021, "optical_permittivity": 0.016}, "tests_of_the_structures": {"stacks": {"calculated": 10, "passed": 10}, "cells_of_the_glass": {"calculated": 6, "passed": 6}}, "definitions": "The barrier for holes is the channel's valence edge less the insulator's, and that for electrons is the insulator's conduction edge less the channel's. By our own rule, the glass's valence edge passes over one filled level for every 20 anions, which in oxides usually puts it 0.2 to 0.7 eV under the highest, and with nitrogen can put it further. Its conduction edge passes over up to as many empty levels that are spread over fewer than ten atoms.", "run_times": ["r²SCAN and HSE06 on the channel's crystal in our DFT code (8 atoms): 8 s on 16 vCPUs (Intel Xeon).", "melt and quench of the insulator on the channel with PET-MAD, 10 runs (294 atoms): 585 to 1,849 s each on 16 vCPUs (AMD EPYC, Intel Xeon).", "r²SCAN relaxation of the stack in our DFT code, 10 runs (390 atoms): 152 to 648 s each on 16 vCPUs (Intel Xeon).", "melt, quench and vibrations of the glass with PET-MAD, on its energy's gradient, 6 runs (125 atoms): 3,792 to 4,442 s each on 4 vCPUs (AMD EPYC).", "r²SCAN relaxation of the glass in our DFT code, 6 runs (125 atoms): 90 to 235 s each on 16 vCPUs (AMD EPYC, Intel Xeon).", "levels of the glass in our DFT code, once with HSE06 and twice with dielectric-dependent PBE0, 6 runs (125 atoms): 140 to 369 s each on 16 vCPUs (AMD EPYC, Intel Xeon)."]}